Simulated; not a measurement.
{"formula": "GeSe2F5", "space_group": "C2/m", "property": "surface energy and work function", "of": {"face": "(0 0 1)", "terminations": ["half a plane of F, with F at 1.28 Å and GeF at 1.71 Å beneath it as cut", "half a plane of F, with Se at 0.70 Å beneath it as cut"]}, "method": {"name": "r²SCAN+rVV10 on a slab", "program": "dft"}, "notes": ["The cut leaves half of one plane on each side, and a face that ends in a whole plane can have very different values.", "The cut breaks 2.4 Ge–F (1.75 Å) bonds per nm², for the two new faces together.", "The slab's two sides differ, so its energy and stress are their means, and any pair of numbers is in the order of the terminations.", "The slab is bare and stoichiometric. A learned potential (PET-OMat) chose its cut and starting positions, from which r²SCAN+rVV10 relaxed it, with its middle held."], "caution": "Some of these results are doubtful; see the notes after them.", "structure": {"cell": {"a": 11.262, "b": 3.668, "c": 6.197, "beta": 94.84}, "sites": [["Ge", "2a", 0, 0, 0], ["Se", "4i", 0.2857, 0, 0.6095], ["F", "2b", 0, 0.5, 0], ["F", "4i", 0.021, 0, 0.7233], ["F", "4i", 0.1575, 0, 0.0686]], "relaxed_in": "r²SCAN+rVV10", "starting_structure": "a calculated one from the Alexandria database", "slab": {"atoms": 48, "thickness_A": 18.5, "surface_cell": {"a": 5.92, "b": 7.34, "gamma": 72.0}}}, "values": {"mean_surface_energy_J_per_m2": null, "work_function_eV": null}, "ground_state": {"method": "r²SCAN+rVV10", "program": "dft", "energy_above_hull_meV_per_atom": 32, "magnetic_order": "none"}, "notes_on_the_results": {"notes": ["More than 3.5 Å below the face, neighbouring atoms move 0.7 Å against each other as the slab relaxes, so it may no longer be a piece of this crystal. So its figures are unreliable, and none is given as a value.", "The remaining notes are on the crystal's structure and ground state.", "The crystal's relaxation began in space group P-1 with 8 atoms in the primitive cell, and ended within 0.03 Å of the higher symmetry of space group C2/m.", "In our runs, under 1% of the halogen-rich crystals that began from a measured structure were metals without moments. So the real crystal may distort, split its valences or take moments, and have a gap, though HSE06 seldom opened one in such a metal's own structure."], "on_the_method": {"known_error": "None applies, since it gives no value."}}, "run_times": {"this_property": ["The learned potential PET-OMat, first guess at the structure, which DFT may not use (8 atoms): 11 s on 4 vCPUs (Intel Xeon).", "The learned potential PET-OMat, screening and relaxations of candidate slabs, 3 runs (at most 112 atoms): from 1.9 min (1 face) to 12 min (14 faces) on 16 vCPUs, summing to 16 min.", "r²SCAN+rVV10 relaxation in a fixed cell, 3 runs (cell with vacuum): from 33 s (24 atoms, 50 k-points, 5 steps) to 4.5 min (48 atoms, 35 k-points, 18 steps) on 16 vCPUs (AMD EPYC), summing to 7.5 min.", "r²SCAN+rVV10 single point, 6 runs: from 38 s (24 atoms, 105 k-points, cell with vacuum) to 2.8 min (48 atoms, 80 k-points, cell with vacuum) on 16 vCPUs, summing to 7.8 min.", "Together these used 8.4 vCPU-hours.", "These runs were for 3 cuts of its faces together."]}}